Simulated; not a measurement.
{"step": "CH2* → CH* + H*", "face": "Mo(321)", "about": "Part of a network of reactions for the thermal atomic layer deposition of Mo on itself. The slab was cut from the crystal at rev-vdW-DF2's lattice (a = 3.149 Å), and is 8.2 Å thick, with its lowest 45% of atoms held. It has narrow (110) terraces, between close-packed steps. In rev-vdW-DF2's tests of this slab with Cl, CO and an adatom, a finer k-mesh than the energies' moved an energy of adsorption by up to 0.02 eV (0.9%), a wider cell (where the site was the same) by 0.010 eV (0.5%), and more held layers by 0.007 eV (0.4%), where the percentages are of those energies' mean size.", "method": "Plane-wave PAW DFT in our DFT code. rev-vdW-DF2 made the structures and vibrations, from starts that learned potentials proposed, and r²SCAN+rVV10, optB88-vdW and RPBE are single points on those structures. optB88-vdW is close kin to rev-vdW-DF2, so their agreement shows little, and RPBE has no dispersion, so it binds large fragments too weakly. A star marks what is adsorbed. Each fragment is alone in its cell on a clean face, where a film that grows is crowded and rough. Energies are electronic, with no zero-point energy unless they say so. The slab is Mo66, with its lowest 30 atoms held, in a cell of 1.11 nm² by 22.5 Å, with a dipole correction. Its k-mesh is 2×2 shifted for structures and 3×3 for energies, which are extrapolated from a Gaussian smearing of 0.2 eV. Each energy had a search for lower electronic states. rev-vdW-DF2's also tested for a magnet, and the other methods have spin only where it found one. Wavenumbers are with the slab held still, so by the reduced mass the stretch of a bond to one of its atoms is too low, by up to about half where that atom is much the lighter. Reactants and products are each at their lowest found, and apart, from runs that aren't among those timed here. Atoms count as bonded within 1.22 times the sum of their covalent radii plus 0.1 Å, and hollows of different stacking aren't told apart.", "search": "The learned potential PET-MAD began 18 scans and 40 guesses with the bonds half made, and refined the lowest, which it also tried at 24 other places. Another learned potential climbed from 32 copies of the lowest tops. DFT tried 2 of the lowest paths, and a lower one may exist. Moves between sites and conformers are taken to be faster than the step. One calculator jumped between all these structures, which is the likely cause of any warning on its trajectory's energy.", "known_errors": ["Against 15 barriers of small molecules on Ru, Rh, Ir and NiAl, derived from measurements (three are those of functionals that match molecular beams, one of them RPBE), the mean absolute error was 0.41 eV (46% of the mean size) in rev-vdW-DF2, 0.50 (55%) in r²SCAN+rVV10, 0.35 (39%) in optB88-vdW and 0.16 (18%) in RPBE. On average rev-vdW-DF2 put the 7 from the gas 0.56 eV (77%) too low, the 5 splittings on the surface 0.29 eV (31%) too low and the 3 recombinations 0.28 eV (22%) too high. In rev-vdW-DF2, 29 differences between them of over 0.2 eV (0.87 on average) were 58% off, and 86% had the right sign. So rev-vdW-DF2 missed our pass mark (0.2 eV and 25%, with differences under 50% off and 85% right in sign). RPBE met it. Trends between faces are barely tested. No measured case had a halogen, a precursor or a large ligand, or was on Mo or a silicide.", "A random 162 steps were searched again on PET-MAD alone, about three times as hard and from another seed. In rev-vdW-DF2 its top was over 0.1 eV lower (about 14% of a typical barrier) in 24, and that much higher in 11. Only 10 of the lower ones were converged saddles that lead to the products, and those were at most 0.5 eV lower.", "As a test of the program alone, VASP made r²SCAN+rVV10 single points on the same structures for 1099 steps of smaller fragments without spin. Its barriers differed from our DFT code's by a mean 0.004 eV (0.6% of their mean size), and by at most 0.03."], "outcome": "The top is a saddle that was converged on DFT's forces, with a negative curvature along its mode. DFT relaxations from its two sides gave the structures before and after it. Those could stop at 0.05 eV/Å, so either may be a shelf and no true minimum.", "top_above_the_reactants_eV": {"rev-vdW-DF2": 0.33, "r²SCAN+rVV10": 0.4, "optB88-vdW": 0.41, "RPBE": 0.48, "range": "0.15 eV, 37% of their mean size (0.08 eV without RPBE)"}, "reaction_energy_eV": {"rev-vdW-DF2": -0.69, "r²SCAN+rVV10": -0.7, "optB88-vdW": -0.67, "RPBE": -0.59, "range": "0.11 eV, 17% of their mean size (0.03 eV without RPBE)", "signs": "agree"}, "rates": {"about": "By transition-state theory, at kT/h over the highest in free energy of the top and the two sides, with no tunnelling, diffusion or count of equivalent paths. Where two fragments meet, a constant is per site, and is to be multiplied by both coverages. The adsorbate's atoms vibrate harmonically on a rigid slab, with imaginary modes and those under 50 cm⁻¹ raised to that, which understates the entropy of what is loosely bound.", "°C": [200, 300, 400], "forward": {"rev-vdW-DF2_zero_point_change_to_the_top_eV": -0.11, "rev-vdW-DF2_prefactor_over_the_top_at_300_°C_per_s": "4.7e+12", "log10_rate_constant_per_s": {"rev-vdW-DF2": [10.3, 10.7, 11.1], "r²SCAN+rVV10": [9.5, 10.1, 10.5], "optB88-vdW": [9.4, 10.0, 10.4], "RPBE": [8.7, 9.4, 9.9], "range": [1.6, 1.3, 1.2], "range_without_RPBE": [0.9, 0.7, 0.7]}}, "backward": {"rev-vdW-DF2_zero_point_change_to_the_top_eV": -0.03, "rev-vdW-DF2_prefactor_over_the_top_at_300_°C_per_s": "6.9e+12", "log10_rate_constant_per_s": {"rev-vdW-DF2": [2.3, 4.2, 5.5], "r²SCAN+rVV10": [1.3, 3.4, 4.8], "optB88-vdW": [1.6, 3.6, 5.0], "RPBE": [1.8, 3.8, 5.1], "range": [1.0, 0.8, 0.7], "range_without_RPBE": [1.0, 0.8, 0.7]}}}, "in_rev-vdW-DF2": {"apart": {"CH2*": "C to 3 Mo; H to 1 Mo", "CH*": "C to 4 Mo", "H*": "H to 2 Mo"}, "along_the_path": {"before": {"eV_against_the_top_on_the_structures_mesh": -0.09, "parting_C1–H2_Å": 1.17, "bonded": "C to 4 Mo; H to 1 Mo"}, "top": {"eV_against_the_top_on_the_structures_mesh": 0.0, "parting_C1–H2_Å": 1.46, "bonded": "C to 4 Mo; H to 3 Mo"}, "after": {"eV_against_the_top_on_the_structures_mesh": -0.96, "parting_C1–H2_Å": 2.9, "bonded": "C to 4 Mo; H to 2 Mo"}}, "at_the_top": {"bonds_to_the_slab_Å": {"C1–Mo(s)": [2.15, 2.19, 2.29, 2.35], "H2–Mo(s)": [1.95, 2.06, 2.17]}, "own_bonds_Å": {"C1–H3": 1.11}, "bader_charge_e": -1.05, "bader_charges_e": {"C1": -0.93, "H2": -0.19, "H3": 0.07}, "work_function_eV": {"clean": 4.45, "with_it": 4.37}, "d_band_centre_of_the_bonded_atoms_when_clean_eV": -0.19, "largest_move_of_a_slab_atom_Å": 0.11, "wavenumbers_cm-1": "799i 281 380 484 536 728 862 1225 2923", "structure_Å": "C1 0.00 0.00 0.25; H2 -1.44 0.21 0.43; H3 0.25 0.17 1.32; Mo(s) 0.64 -1.12 -1.47; Mo(s) -1.43 0.83 -1.41; Mo(s) 1.48 1.31 -0.68; Mo(s) -1.38 -1.81 0.01; Mo(s) -3.55 0.00 0.02"}}, "run_times": ["a search for a fragment's poses with the learned potential PET-MAD (69 atoms): 82 s on 16 vCPUs (Intel Xeon).", "a search for a step's saddles with the learned potential PET-MAD (69 atoms): 158 s on 16 vCPUs (AMD EPYC).", "rev-vdW-DF2 search for a saddle and its ends in our DFT code, with the learned potential PET-MAD choosing the steps (69 atoms): 393 s on 16 vCPUs (AMD EPYC).", "rev-vdW-DF2 relaxation of a slab in our DFT code (66 atoms): 29 s on 16 vCPUs (AMD EPYC).", "rev-vdW-DF2 single point on a slab in our DFT code, with a search for lower electronic states, 3 runs (66 to 69 atoms): 15 to 253 s each on 16 vCPUs (AMD EPYC).", "r²SCAN+rVV10 single point on a slab in our DFT code, with a search for lower electronic states, 2 runs (66 to 69 atoms): 109 to 208 s each on 16 vCPUs (AMD EPYC).", "optB88-vdW single point on a slab in our DFT code, with a search for lower electronic states, 2 runs (66 to 69 atoms): 31 to 105 s each on 16 vCPUs (AMD EPYC, Intel Xeon).", "RPBE single point on a slab in our DFT code, with a search for lower electronic states, 2 runs (66 to 69 atoms): 29 to 38 s each on 16 vCPUs (AMD EPYC).", "searches for saddles and their ends with a learned potential, and not DFT (69 atoms): 4 s on one shared H100.", "rev-vdW-DF2 force constants of an adsorbate by finite differences in our DFT code (69 atoms): 261 s on 16 vCPUs (AMD EPYC)."]}